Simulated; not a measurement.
{"material": "amorphous Si₆₆Mg₃₄ oxide", "nominal_atomic_percent": {"Mg": 12.78, "O": 62.41, "Si": 24.81}, "how_its_cells_were_made": "The learned potential PET-MAD-S 1.6 cooled 6 melts of about 101 atoms (starting temperature 3600 to 4200 K) at 79 to 91 K/ps, with its pressure corrected to DFT's, to 45% of their starting temperature, and then to 300 K in a few ps. VASP, in r²SCAN+rVV10 without spin, then relaxed each glass's atoms and volume at 0 K. Springs kept the hot anions from pairing. So fast a quench leaves more disorder than a real glass has, and the composition may really crystallise or unmix.", "cells": 6, "density": {"method": "The volume that VASP's r²SCAN+rVV10 gave after the learned potential's quench.", "known_error": "It was 4% from the measured density (root mean square) in 45 oxide glasses and dense films.", "g_per_cm3": 2.57}, "thermal_conductivity": {"method": "Calculated by the harmonic theory of Allen and Feldman, in r²SCAN+rVV10 without spin, by our plane-wave PAW DFT code. That relaxed each cell's atoms again at its volume, to 0.003 eV/Å, and found its force constants by perturbation theory, at 500 eV and Γ. They were interpolated to 4×4×4 wavevectors, with the long-ranged forces of the Born charges. A mode's diffusivity sums its couplings to the others by the heat flux, and we gave that sum's delta function a Gaussian's standard deviation of 1.4 to 1.5 meV, which is four spacings of the lower half of the modes. The modes have Bose–Einstein statistics, and the structure is frozen at every temperature. Anharmonicity, the long free paths of sound waves, any electrons' heat and a film's interfaces are left out.", "known_error": "It usually reads low, and it failed its check on films. For about 55 bulk oxide glasses at room temperature, it gave a median 0.8 of the measured value, and 0.65 to 1.1 for eight in ten. About a quarter of those were measured as diffusivities, which we multiplied by our own heat capacities. For 19 oxide and nitride films the median was 0.8 too, but that range was 0.5 to 1.6, and it predicted the changes between one laboratory's films no better than assuming none. In–Zn and In–Ga–Zn oxides read 0.45 to 0.75, and no oxide of Hf or Zr could be checked. Other temperatures are nearly unchecked, and the cold values can be much lower still, as Si₃N₄'s was at 100 K.", "numerical_tests": "In tests on three to fourteen oxide cells each, other k-points, a higher cutoff or HSE06 moved the value at 300 K by under 2%. Twice the atoms moved Al₂O₃'s by 2%, and SiO₂'s by −1 ± 8%. VASP's force constants, with our own sum, agreed within 3% in two cells.", "cautions": ["Some of these results are doubtful; see the notes after them."], "at_300_k_w_per_m_k": 0.986, "its_standard_error_over_the_cells": 0.02, "by_cell_at_300_k_w_per_m_k": {"1": 1.02, "2": 0.955, "3": 0.977, "4": 0.984, "5": 0.933, "6": 1.05}, "thermal_diffusivity_at_300_k_mm2_per_s": 0.492, "by_temperature_w_per_m_k": {"100 K": 0.474, "150 K": 0.676, "200 K": 0.816, "250 K": 0.915, "300 K": 0.986, "400 K": 1.08, "500 K": 1.14, "600 K": 1.18}, "notes_on_the_results": {"cautions": ["In cell 5, some interpolated modes away from Γ are imaginary, and are left out."]}}, "minimum_thermal_conductivity": {"method": "Cahill and Pohl's formula, for comparison, with the speeds of sound from Voigt's averages of VASP's r²SCAN+rVV10 elastic constants. For those a learned potential proposed how the ions follow a strain.", "known_error": "For about 75 oxides and nitrides, the value at 300 K was a median 1.0 times the measured one, and 0.7 to 1.6 for eight in ten. Such cells' Young's moduli average about a fifth under the measured ones, so the speeds are probably a tenth low.", "longitudinal_and_transverse_speeds_km_per_s": [6.32, 3.65], "at_300_k_w_per_m_k": 1.2, "at_high_temperature_w_per_m_k": 1.4}, "thermodynamics": {"method": "Our harmonic sums over the same r²SCAN+rVV10 modes of our DFT code, at constant volume.", "known_error": "They weren't checked against measurements. They leave out anharmonicity, expansion, the glass transition and the configurational entropy.", "heat_capacity_j_per_g_k": {"100 K": 0.271, "150 K": 0.438, "200 K": 0.576, "250 K": 0.689, "300 K": 0.78, "400 K": 0.915, "500 K": 1.0, "600 K": 1.06}, "vibrational_entropy_at_300_k_j_per_k_and_mole_of_atoms": 14.6, "zero_point_energy_mev_per_atom": 96.1}, "vibrations": {"method": "Our sums over the same harmonic r²SCAN+rVV10 modes and Allen–Feldman diffusivities of our DFT code, with the cells pooled. A participation ratio is 1 where all atoms share a mode's energy equally.", "known_error": "They weren't checked against measurements. In four cells of various glasses, VASP's wavenumbers agreed within about 5 cm⁻¹ (root mean square). So small a cell describes the lowest band poorly, and overstates a localised mode's participation ratio.", "columns": ["per cent of the modes", "their mean diffusivity in mm²/s", "per cent of the conductivity at 300 K", "their mean participation ratio at Γ", "per cent of the infrared intensity at Γ, by the Born charges of every cell"], "by_wavenumber_per_cm": {"0 to 100": [4.9, 0.974, 15.3, 0.47, 0.3], "100 to 200": [12.7, 0.695, 27.3, 0.48, 1.4], "200 to 300": [13.8, 0.556, 22.0, 0.45, 3.4], "300 to 400": [13.7, 0.44, 15.6, 0.49, 5.9], "400 to 500": [12.7, 0.359, 10.2, 0.46, 12.1], "500 to 600": [8.9, 0.274, 4.6, 0.36, 7.6], "600 to 700": [4.9, 0.195, 1.5, 0.3, 3.5], "700 to 800": [5.3, 0.181, 1.2, 0.25, 4.4], "800 to 900": [4.0, 0.097, 0.4, 0.13, 9.0], "900 to 1000": [5.9, 0.13, 0.5, 0.13, 19.0], "1000 to 1100": [7.6, 0.198, 0.8, 0.18, 21.5], "1100 to 1200": [4.8, 0.236, 0.5, 0.14, 10.6], "1200 to 1300": [0.7, 0.167, 0.0, 0.04, 1.4]}}, "dielectric_response": {"method": "Perturbation theory in r²SCAN+rVV10 by our DFT code, on a shifted 2×2×2 mesh, with the ions' part from the harmonic modes at Γ. One soft mode can dominate that part in a cell, so these are medians over every cell.", "known_error": "These weren't themselves checked against measurements. In 356 oxide cells both constants were a median 2% above those of a method in VASP, whose static constant erred by about 25% against measured oxides. That one was 1.6 to 1.8 times too high for five of nine films with much La or Zr, and only 0.4 to 0.6 of the four highest measured constants, those of Nb₂O₅, SrTa₂O₆, LaLuO₃ and a bismuth borate.", "electronic_dielectric_constant": 2.39, "static_dielectric_constant": 5.97, "mean_born_charges_e": {"Mg": 2.03, "O": -1.65, "Si": 3.11}}, "run_times": ["r²SCAN+rVV10 relaxation, perturbation theory with a field and Allen–Feldman sums in our DFT code, 6 runs (99 to 101 atoms): 365 to 475 s each on 16 vCPUs (AMD EPYC)."]}